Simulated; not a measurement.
{"formula": "Ti0.5V1.5GeC", "space_group": "P6_3/mmc", "property": "random alloy", "of": {"alloy": "(Ti1-xVx)2GeC", "x": 0.75}, "method": {"name": "r²SCAN on a special quasirandom cell of 64 atoms, at 0 K and without the entropy of mixing", "program": "The DFT code, and icet 4.0 for the arrangement", "known_error": "We have no test on such alloys, and in our tests on eight alloys of two metals, the mixing energy missed the measured or fitted one by 17 meV per atom on average, and by 48 in Cu–Au."}, "notes": ["Neither end member was found to have moments, and the cell was calculated without spin.", "The distances are means over each shared site's 3 nearest atoms."], "structure": {"cell": {"a": 3.014, "c": 12.294}, "sites": [[{"Ti": 0.25, "V": 0.75}, "4f", "1/3", "2/3", 0.5888], ["Ge", "2c", "1/3", "2/3", 0.25], ["C", "2a", 0, 0, 0]], "relaxed_in": "r²SCAN", "starting_structure": "one between the relaxed Ti2GeC and V2GeC, both begun in the structure of Ti2GeC, which is a calculated one from the Materials Project"}, "values": {"mixing_energy_meV_per_atom": 6.5, "interaction_parameter_eV_per_shared_site": 0.069, "formation_energy_eV_per_atom": -0.618, "density_g_per_cm3": 6.35, "volume_Å3_per_atom": 12.09, "volume_above_vegards_law_percent": -0.2, "mean_nearest_neighbour_distances_Å": {"Ti–C": 2.1, "V–C": 2.04}}, "ground_state": {"method": "r²SCAN", "program": "dft", "energy_above_hull_meV_per_atom": 9}, "notes_on_the_results": {"notes": ["The mixing energy takes the end members on the cell's own k-points, and would be 6.0 meV per atom with them on their usual meshes. In our tests on small cells of metals, the k-points left errors of up to 4 meV per atom in the mixing energy.", "The structure is the supercell's average, in Ti2GeC's symmetry, and the atoms lie up to 0.11 Å from its sites. A learned potential took the relaxation's first steps, and DFT finished it.", "The formation energy is relative to bcc V, ω-Ti (lower in r²SCAN than its usual form), diamond Ge and graphite.", "Another structure of this formula, one from OQMD in space group P3m1, lies 3 meV per atom below the crystal, which counts as a tie, and has nearly the same volume."]}, "run_times": {"this_property": ["r²SCAN single point, 5 runs (8 atoms): from 4 s (128 k-points, spin-polarised) to 8 s (432 k-points, spin-polarised, light settings) on 4 vCPUs, summing to 32 s.", "r²SCAN relaxation, 2 runs (8 atoms): 7 s (432 k-points, 5 steps) and 10 s (1,024 k-points, 4 steps) on 4 vCPUs.", "r²SCAN single point with band energies (8 atoms, 507 k-points, bands at 164 k-points): 9 s on 4 vCPUs (AMD EPYC).", "The learned potential PET-OMat, first guess at the structure, which DFT may not use (8 atoms): 7 s on 4 vCPUs (Intel Xeon).", "r²SCAN single point, 11 runs (8 atoms): from 7 s (432 k-points, light settings) to 40 s (960 k-points) on 4 vCPUs (AMD EPYC), summing to 2.9 min.", "r²SCAN single point, 3 runs: from 5 s (16 atoms, 216 k-points, spin-polarised, light settings) to 2.0 min (64 atoms, 120 k-points) on 16 vCPUs (AMD EPYC), summing to 2.3 min.", "r²SCAN relaxation (8 atoms, 441 k-points, 5 steps): 12 s on 4 vCPUs (AMD EPYC).", "r²SCAN relaxation (64 atoms, 75 k-points, 5 steps): 3.4 min on 16 vCPUs (AMD EPYC).", "r²SCAN single point with band energies (8 atoms, 676 k-points, bands at 216 k-points): 15 s on 4 vCPUs (AMD EPYC).", "The learned potential PET-MAD, relaxations of the shaken end members, with the choice of their supercell (64 atoms): 31 s on 4 vCPUs (AMD EPYC).", "icet and the learned potential PET-MAD, search for a special quasirandom structure, and its relaxation to start DFT from (64 atoms): 39 s on 4 vCPUs (AMD EPYC).", "Together these used 1.9 vCPU-hours.", "Its runs, timed or not, include those on its pure end members."]}}